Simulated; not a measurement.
{"formula": "Bi2Pt2O7", "space_group": "Fd-3m", "property": "point defect", "of": {"defect": "interstitial Pt"}, "method": {"name": "HSE06 supercell at one k-point, with the atoms held where r²SCAN left them after a search in PBEsol, and corrected for its size", "program": "VASP 6.6.1, with our DFT code for the band gap and the permittivities, and pydefect 0.10.1 for the correction"}, "notes": ["Each charge's spin was chosen at a k-point that splits degenerate levels, and in PBEsol unless another came close there, so a higher one may be the true one. Only its likeliest places were calculated, so a lower one may have been missed. Only the nearest neighbours are listed, so longer bonds may be left out.", "The remaining notes are on the crystal's structure and ground state.", "The ground state's two gaps alone don't show whether spin–orbit coupling has inverted the bands.", "With spin–orbit coupling a gap in r²SCAN is usually too narrow, unless the bands are inverted, so it needn't be nearer the real one than the gap without."], "caution": "Some of these results are doubtful; see the notes after them.", "structure": {"origin_choice": 2, "cell": {"a": 10.423}, "sites": [["Bi", "16c", 0, 0, 0], ["Pt", "16d", 0.5, 0.5, 0.5], ["O", "8a", 0.125, 0.125, 0.125], ["O", "48f", 0.4183, 0.125, 0.125]], "relaxed_in": "r²SCAN", "starting_structure": "a calculated one from the Materials Project"}, "values": {"host_band_gap_eV": 2.09, "stable_charges": null, "transition_levels": [{"charges": "+2/+1", "above_valence_band_eV": null, "below_conduction_band_eV": null}, {"charges": "+1/-3", "above_valence_band_eV": null, "below_conduction_band_eV": null}]}, "ground_state": {"method": "r²SCAN", "program": "our DFT code", "energy_above_hull_meV_per_atom": 11, "magnetic_order": "none"}, "notes_on_the_results": {"notes": ["Charges from +4 to −4 were calculated, in a supercell of 88 atoms whose images lie 10.4 Å apart. There, at one mean-value k-point, away from Γ, VASP relaxed 27 defect structures with PBEsol, and then, with r²SCAN, the best at each charge that the defect held. A relaxation stops, often at its first step in the second functional, once it is predicted to gain under 4 meV more in the first or 8 meV in the second, and that gain is counted. One that runs out of steps may have up to 50 meV left. The size correction (after Kumagai and Oba) uses a static permittivity of 34.", "VASP then ran HSE06 on seven of the defect's structures and on the perfect cell, with the atoms held. Those are the states that were stable in r²SCAN or might become so, with any other spin that lay lowest in PBEsol but that neither of the two could hold, and the hybrid hasn't tested any other charge. The valence-band top is the perfect cell's highest level, moved by r²SCAN's step from its k-point to the true top, and the gap of 2.1 eV is HSE06's by our DFT code. These values leave out spin–orbit coupling, which narrows the ground state's gap by 0.25 eV.", "The study in r²SCAN has these doubts. The closed shell at a charge of 0 came out unstable beside a stable open one, from whose structure it wasn't started. So a lower form or spin of it may have been missed, and its energy and levels aren't settled. That charge may be the lowest in mid-gap, so the energy there isn't settled. The hybrid ran only on its structures, so a level beside a charge of 0 isn't settled here either.", "A carrier that is widely spread in r²SCAN isn't shown to be localised in the hybrid. In so small a cell its exchange with itself and the size correction then make its level too deep, so that isn't settled.", "As the Fermi level rises through the gap, the defect's charge seems to go from +2 to +1, then −3. (+2/+1) isn't settled, and came out 0.10 eV above the valence-band top and 1.99 eV below the conduction-band bottom. (+1/−3) isn't settled: at a charge of 0, a further electron may well be held like the one before it, but this method can't show by how much. Whatever that state's energy, the charges +1 and −1 cross 1.88 eV above the valence-band top and 0.21 eV below the conduction-band bottom, so the donor level is at least that deep. The charge of −3 may not be stable at all, since the state at a charge of 0 may lie lower.", "Counting from the valence-band top, the study from r²SCAN's energies, in the same gap, has (+2/+1) at 0.31 eV; (+1/−3) at 1.49 eV. Not all of that study's levels are settled.", "At a charge of +2, it has 4 O at 2.05 to 2.14 Å. At a charge of +1, with one unpaired electron and 61% of the atoms' spin on three Pt, it has 4 O at 1.98 to 2.09 Å, and one Bi atom has moved 1.3 Å away from it. At a charge of −3, with one unpaired electron and 60% of the atoms' spin on one Pt, it has 3 O at 2.07 to 2.53 Å and 2 Pt at 2.46 Å, and 2 O atoms have moved 0.8 Å off their sites.", "Where Pt has a partly filled d or f shell, its levels are less sure, since its structures and spins come from semilocal functionals, and a hybrid too can misplace such a shell. This method has missed carriers that trap themselves on low-spin Co in its oxides, so it may miss one on Pt here, and a level near a band edge may in truth be deeper. That near the valence-band top, and at so high a charge, (+2/+1) may not lie in the gap at all, given the error of the correction for the cell's size. Not every starting structure settled in the search for a distortion that traps an electron at a charge of +2, so a lower state at a charge of +1 may have been missed.", "These further numbers aren't settled. By HSE06's own states, at +2, +1, 0, −1, −2 and −3, (+1/−3) lies 0.55 eV below the conduction-band bottom, and (+1/0) lies 0.13 eV inside the conduction band.", "The remaining notes are on the crystal's structure and ground state.", "In our tests on compounds of Rh, Ir, Pd, Pt or Au with oxygen or a halogen, so narrow a gap in r²SCAN was typically 45 to 65% narrower than HSE06's, which may itself be too wide."], "on_the_method": {"known_error": "This sort of defect wasn't checked systematically, but donors' levels deeper than 0.1 eV were 0.3 eV from measured ones on average, and anion vacancies' 0.5 eV."}}, "run_times": {"this_property": ["Our DFT code, HSE06 single point (22 atoms, 4×4×4 k-mesh): 23 s on 16 vCPUs (AMD EPYC).", "Our DFT code, r²SCAN single point with band energies (22 atoms, 4×4×4 k-mesh, bands at 4 k-points): 14 s on 4 vCPUs (Intel Xeon).", "Our DFT code, r²SCAN DFPT Γ-point phonons, permittivity and Born charges with their ground state (22 atoms, 5×5×5 k-mesh, further k-points of its own for the field's response): 86 s on 16 vCPUs (AMD EPYC).", "Our DFT code, r²SCAN DFPT Γ-point phonons with their ground state (22 atoms, 7×7×7 k-mesh): 2.9 min on 16 vCPUs (AMD EPYC).", "pydefect, finite-size charge corrections, 50 runs: 1 to 6 s each on 4 vCPUs (AMD EPYC), summing to 2.2 min.", "Its runs, timed or not, include those on the perfect crystal, and the semilocal search for the defect's structures."]}}